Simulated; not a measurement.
{"material": "amorphous Nb₆₁Ti₃₉ oxide", "family": "optical oxide films and glasses", "design": {"base": "Ti", "second": "Nb", "second_percent": 61, "third": null, "third_percent": 0, "fourth": null, "fourth_percent": 0}, "nominal_atomic_percent": {"Nb": 18.46, "O": 69.74, "Ti": 11.8}, "method": "One cell of this glass, which learned potentials quenched from the melt and DFT then relaxed. One cell's values scatter about the glass's. Springs kept the hot anions from pairing. So fast a quench leaves more disorder than a real glass has, and the composition may really crystallise or unmix. VASP then calculated the cells in r²SCAN+rVV10 at one k-point, without spin. A cell counts as relaxed if no force is over 0.15 eV/Å. A learned potential proposes how the ions follow a strain or a field, and directions in which it slides are pinned. That can leave one cell's modulus a fifth too high. The moduli are Voigt's averages, an upper bound. Neighbours are counted within 1.32 times the cation's usual distance to its three nearest anions, and their means are over the cations. The mean bond length averages each kind of bond's median. The formation energy is from the elements' crystals and molecules, whose runs had their own cutoff and k-meshes, with no correction. The electrons' responses are plain r²SCAN's. The spectrum is of independent electrons on a finer mesh, with the empty bands raised by HSE06's shift. Tauc's line is fitted where α is 30,000 to 200,000 per cm, and no gap is given where it ends well below the cells' lowest transitions. The index is at 633 nm, from ε∞ in a finite field, with that spectrum's dispersion.", "check_against_measurements": {"summary": "Against measurements on dense films and bulk glasses of oxides and oxynitrides, this method's mean error, and its root-mean-square error in a change, were: density 1% low and 5% (45 cases); Young's modulus 18% low and 21% (29 cases); index 1% high and 3% (34 cases); dielectric constant κ 3% low and 37% (76 cases); Tauc gap 13% low and 23% (31 cases, and 1 with no value). Over amorphous materials of all sorts, they were 1% high and 2% for 50 bond lengths, and 1% high and 13% for 53 coordination numbers. No formation energy or thermal conductivity was compared.", "properties": {"density": {"bar": "met", "least_change_taken_as_resolved": "12%"}, "Young's modulus": {"bar": "missed, with an error in a change of 21% (23% among films), against a bar of 11% and 64% for predicting no change", "least_change_taken_as_resolved": "26%"}, "refractive index": {"bar": "missed, with an error in a change of 4.1% among films, against a bar of 3.5% and 19% for predicting no change", "least_change_taken_as_resolved": "7%"}, "dielectric constant κ": {"bar": "missed, with an error in a change of 37% (45% among films), against a bar of 15% and 90% for predicting no change", "least_change_taken_as_resolved": "57%"}, "Tauc gap": {"bar": "missed, with an error in a change of 23%, against a bar of 9% and 39% for predicting no change", "least_change_taken_as_resolved": "26%"}, "mean bond length": {"bar": "missed, with an error in a change of 2.7% among films, against a bar of 2% and 22% for predicting no change", "least_change_taken_as_resolved": "4%"}, "mean coordination number": {"bar": "missed, with an error in a change of 13% (15% among films), against a bar of 10% and 69% for predicting no change", "least_change_taken_as_resolved": "17%"}}}, "atoms_in_the_cell": {"Nb": 18, "O": 69, "Ti": 12}, "density_g_per_cm3": 4.122, "youngs_modulus_gpa": 71.187, "mean_coordination": 5.333, "mean_bond_length_angstrom": 1.922, "formation_energy_ev_per_atom": -3.002, "static_dielectric_constant": 21.846, "refractive_index": 2.23, "tauc_gap_ev": 4.266, "bulk_modulus_gpa": 57.942, "shear_modulus_gpa": 27.481, "electronic_dielectric_constant": 4.703, "hse06_gap_between_levels_at_gamma_ev": 4.295, "failures": [], "structure_from_the_learned_potential": {"cubic_cell_side_angstrom": 11.02, "positions_angstrom": {"Nb": [[1.543, 3.1, 2.556], [1.329, 9.272, 10.212], [9.115, 1.692, 11.009], [5.792, 0.436, 10.48], [4.96, 4.947, 6.395], [9.882, 1.175, 7.429], [10.978, 0.938, 4.376], [1.599, 5.069, 5.644], [0.679, 3.303, 9.136], [8.337, 6.335, 8.571], [6.9, 8.344, 1.606], [2.064, 0.156, 7.417], [3.577, 7.632, 0.72], [4.822, 2.463, 3.856], [8.524, 9.274, 5.494], [3.237, 10.148, 3.54], [6.164, 1.528, 7.118], [2.553, 5.864, 9.015]], "O": [[2.588, 10.933, 9.236], [1.482, 7.659, 0.531], [1.2, 7.103, 6.168], [10.658, 4.983, 5.938], [10.439, 8.868, 10.706], [1.84, 4.478, 7.456], [1.325, 10.672, 0.327], [4.152, 5.623, 7.998], [7.205, 1.575, 0.012], [8.304, 4.251, 4.585], [1.912, 8.732, 4.315], [3.416, 3.129, 2.781], [9.831, 10.621, 3.893], [7.925, 1.959, 7.313], [4.204, 3.735, 5.173], [2.351, 2.612, 9.772], [9.869, 2.163, 5.647], [8.506, 5.141, 10.015], [0.686, 1.469, 8.222], [6.651, 10.269, 1.528], [4.354, 0.651, 3.397], [10.825, 2.373, 3.153], [4.538, 8.225, 7.219], [8.777, 3.427, 1.212], [7.417, 10.063, 4.223], [0.403, 9.725, 8.517], [0.878, 6.086, 3.909], [1.67, 0.386, 3.777], [3.401, 1.026, 6.692], [6.564, 7.527, 3.196], [2.983, 6.628, 2.259], [5.409, 1.41, 8.993], [8.885, 7.372, 4.573], [1.737, 1.855, 1.246], [9.909, 7.308, 8.188], [10.088, 3.274, 7.935], [6.127, 3.303, 2.839], [2.198, 9.364, 6.798], [1.252, 4.616, 1.608], [3.53, 9.279, 1.986], [10.485, 8.809, 5.852], [1.603, 3.579, 4.594], [0.066, 8.033, 2.624], [6.847, 7.349, 8.801], [4.205, 0.754, 0.403], [8.035, 1.57, 3.173], [7.822, 5.374, 2.443], [3.247, 8.825, 10.338], [0.973, 5.06, 9.753], [3.482, 6.012, 10.599], [6.101, 10.653, 7.167], [5.931, 1.734, 5.268], [7.382, 8.432, 6.617], [8.162, 7.25, 0.57], [1.719, 7.477, 8.684], [0.42, 0.358, 6.185], [3.329, 6.149, 5.563], [8.968, 10.668, 6.724], [10.334, 6.109, 1.114], [5.473, 7.676, 0.593], [6.068, 9.82, 9.652], [4.266, 9.183, 4.777], [9.314, 0.887, 9.313], [8.16, 5.172, 7.165], [9.442, 0.441, 1.212], [10.694, 2.782, 10.591], [8.746, 9.057, 2.101], [6.251, 5.9, 5.419], [5.711, 3.528, 7.271]], "Ti": [[8.169, 10.849, 2.686], [0.32, 8.224, 7.449], [9.926, 8.035, 1.116], [7.592, 6.198, 4.166], [1.2, 6.425, 2.043], [2.525, 1.078, 10.795], [7.95, 3.365, 2.962], [9.314, 3.948, 6.26], [8.768, 5.326, 0.815], [3.226, 8.104, 5.874], [6.023, 8.938, 7.902], [0.351, 7.828, 4.453]]}}, "structure_relaxed_by_dft": {"cubic_cell_side_angstrom": 11.051, "positions_angstrom": {"Nb": [[1.542, 3.077, 2.573], [1.294, 9.316, 10.236], [9.144, 1.699, 11.051], [5.815, 0.409, 10.549], [4.977, 4.974, 6.414], [9.899, 1.15, 7.466], [10.994, 0.936, 4.395], [1.589, 5.096, 5.658], [0.682, 3.322, 9.149], [8.366, 6.355, 8.59], [6.933, 8.362, 1.567], [2.05, 0.165, 7.426], [3.572, 7.716, 0.749], [4.871, 2.47, 3.88], [8.545, 9.292, 5.503], [3.247, 10.208, 3.574], [6.19, 1.536, 7.166], [2.563, 5.909, 9.041]], "O": [[2.543, 10.948, 9.255], [1.455, 7.698, 0.545], [1.227, 7.145, 6.176], [10.683, 5.009, 5.949], [10.447, 8.889, 10.727], [1.831, 4.503, 7.468], [1.294, 10.707, 0.335], [4.152, 5.632, 8.021], [7.242, 1.565, 0.008], [8.342, 4.262, 4.614], [1.905, 8.794, 4.324], [3.417, 3.021, 2.819], [9.857, 10.635, 3.911], [7.961, 1.968, 7.328], [4.258, 3.761, 5.166], [2.35, 2.6, 9.763], [9.902, 2.157, 5.671], [8.572, 5.161, 10.025], [0.669, 1.483, 8.231], [6.688, 10.315, 1.503], [4.398, 0.633, 3.445], [10.85, 2.388, 3.177], [4.554, 8.249, 7.256], [8.826, 3.422, 1.211], [7.441, 10.07, 4.213], [0.352, 9.759, 8.531], [0.9, 6.13, 3.919], [1.679, 0.43, 3.797], [3.4, 1.037, 6.721], [6.602, 7.522, 3.148], [2.987, 6.67, 2.267], [5.455, 1.373, 9.041], [8.872, 7.407, 4.574], [1.71, 1.888, 1.204], [9.941, 7.315, 8.201], [10.123, 3.294, 7.951], [6.186, 3.328, 2.879], [2.194, 9.391, 6.835], [1.282, 4.622, 1.658], [3.524, 9.337, 2.004], [10.497, 8.801, 5.865], [1.625, 3.601, 4.615], [0.041, 8.043, 2.638], [6.87, 7.366, 8.834], [4.193, 0.742, 0.391], [8.095, 1.571, 3.172], [7.916, 5.369, 2.461], [3.215, 8.883, 10.385], [1.006, 5.076, 9.788], [3.483, 6.116, 10.611], [6.135, 10.681, 7.209], [5.923, 1.721, 5.317], [7.425, 8.456, 6.658], [8.191, 7.244, 0.574], [1.691, 7.523, 8.723], [0.415, 0.341, 6.198], [3.343, 6.158, 5.592], [8.994, 10.691, 6.732], [10.377, 6.114, 1.105], [5.464, 7.742, 0.585], [6.082, 9.841, 9.688], [4.257, 9.217, 4.818], [9.354, 0.897, 9.33], [8.18, 5.178, 7.194], [9.489, 0.433, 1.205], [10.727, 2.788, 10.597], [8.767, 9.086, 2.082], [6.275, 5.931, 5.433], [5.71, 3.525, 7.275]], "Ti": [[8.19, 10.877, 2.683], [0.315, 8.25, 7.476], [9.956, 8.046, 1.116], [7.605, 6.214, 4.163], [1.21, 6.446, 2.039], [2.514, 1.074, 10.807], [8.008, 3.38, 2.992], [9.345, 3.956, 6.293], [8.824, 5.31, 0.803], [3.232, 8.131, 5.918], [6.054, 8.96, 7.936], [0.375, 7.873, 4.463]]}}, "run_times": ["melt and quench on the learned potential PET-MAD-S 1.6 (with VASP's single points, to correct its pressure), 5 runs (96 to 99 atoms): 7,840 to 8,962 s each on 4 vCPUs (AMD EPYC).", "r²SCAN+rVV10 relaxation in VASP, 6 runs (96 to 99 atoms): 415 to 1,875 s each on 16 vCPUs (AMD EPYC, Intel Xeon).", "r²SCAN response to a field in VASP, 4 runs (96 to 99 atoms): 1,986 to 3,618 s each on 16 vCPUs (AMD EPYC, Intel Xeon).", "r²SCAN+rVV10 force constants in VASP, 4 runs (96 to 99 atoms): 623 to 2,877 s each on 16 vCPUs (AMD EPYC, Intel Xeon).", "r²SCAN+rVV10 elastic constants in VASP, 5 runs (96 to 99 atoms): 1,219 to 2,781 s each on 16 vCPUs (AMD EPYC, Intel Xeon).", "HSE06 levels in VASP, 4 runs (96 to 99 atoms): 202 to 334 s each on 16 vCPUs (AMD EPYC, Intel Xeon).", "r²SCAN optical spectrum in VASP, 4 runs (96 to 99 atoms): 692 to 1,001 s each on 16 vCPUs (AMD EPYC, Intel Xeon).", "melt and quench on the learned potential PET-MAD-S 1.6 (96 atoms): 3,905 s on 4 vCPUs (Intel Xeon).", "r²SCAN+rVV10 elastic constants in VASP, with no result: 1,165 s on 16 vCPUs (AMD EPYC)."]}